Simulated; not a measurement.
{"formula": "RaTeO3", "space_group": "P2_1/m", "property": "electric field gradients and quadrupole couplings", "method": {"name": "r²SCAN", "program": "dft", "known_error": "In our tests on 74 crystals, 83 quadrupole couplings of various elements lay typically 10% from the measured ones, and within 25% four times in five, though small ones can be far off."}, "notes": ["The gradients are for atoms at rest. Vzz is the tensor's principal value of largest size. A coupling is the size of eQVzz/h, for the isotope's tabulated quadrupole moment Q (Stone, IAEA, INDC(NDS)-0833, 2021). A site's number counts its element's sites in the structure's order.", "Spin–orbit coupling is left out, which can move the gradients at and beside Te. In our tests it moved some heavy elements' by next to nothing, and Bi's in Bi₂Se₃ by over half.", "We haven't compared a gradient at Ra with measurement, so the known error doesn't cover it.", "The remaining notes are on the crystal's structure and ground state.", "Nearly all the compounds of Ra from which the hull is built are copies of like elements' compounds, so a missing competing phase is likelier than usual.", "The gap in r²SCAN is typically 20 to 30% too narrow, by our tests."], "structure": {"cell": {"a": 4.775, "b": 6.031, "c": 7.269, "beta": 106.75}, "sites": [["Ra", "2e", 0.1591, 0.25, 0.3066], ["Te", "2e", 0.4318, 0.25, 0.8487], ["O", "2e", 0.8359, 0.25, 0.8854], ["O", "4f", 0.3243, 0.0154, 0.6749]], "relaxed_in": "r²SCAN", "starting_structure": "a guess, made by putting other elements into another crystal's structure, with its cell estimated from like compounds, by learned potentials and a fit to DFT's volumes"}, "values": {"sites": {"Ra": {"Vzz_1e21_V_per_m2": -13.9, "asymmetry": 0.2}, "Te": {"Vzz_1e21_V_per_m2": -41.9, "asymmetry": 0.04}, "O1": {"Vzz_1e21_V_per_m2": 9.91, "asymmetry": 0.25, "Vzz_axis": "towards a neighbouring Te", "isotope": "17O", "quadrupole_coupling_size_MHz": 6.13, "highest_NQR_line_MHz": 1.82}, "O2": {"Vzz_1e21_V_per_m2": 10.6, "asymmetry": 0.11, "Vzz_axis": "towards a neighbouring Te", "isotope": "17O", "quadrupole_coupling_size_MHz": 6.57, "highest_NQR_line_MHz": 1.97}}}, "ground_state": {"method": "r²SCAN", "program": "dft", "energy_above_hull_meV_per_atom": 0, "magnetic_order": "none"}, "notes_on_the_results": {"notes": ["By Löwdin's projections, O1's p orbital along the axis of Vzz holds 1.48 electrons, and the two across it 1.78 each on average; O2's p orbital along the axis of Vzz holds 1.46 electrons, and the two across it 1.77 each on average. These counts move charge from anions to cations, so they compare only between sites with like neighbours, and to about 0.03 electron. In our tests such counts followed large changes of a gradient, but not always those of about 10%."]}, "run_times": {"this_property": ["r²SCAN single point with electric field gradients (10 atoms, 200 k-points): 38 s on 4 vCPUs (Intel Xeon).", "r²SCAN single point (10 atoms, 200 k-points): 54 s on 4 vCPUs (Intel Xeon).", "Together these used 6.1 vCPU-minutes."]}}